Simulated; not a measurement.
{"formula": "LaCuOS", "space_group": "P4/nmm", "property": "the gap and the moments in a hybrid functional", "method": {"name": "a hybrid functional, starting from the crystal as relaxed in r²SCAN", "program": "dft", "settings": {"hybrid": "r2SCANh"}, "run_in": "r²SCANh", "as_run": ["The DFT code calculated the crystal as relaxed in r²SCAN, with no atom moved, in r²SCANh, which has 10% exact exchange at every range, with the rest of exchange and correlation from r²SCAN."], "in_general": "Bands and any moments are made self-consistent in the hybrid from the ground state's magnetic order, with atoms held and without spin–orbit coupling. The less a crystal screens, the more exact exchange it needs. In our tests against 125 nonmagnetic solids' measured gaps, HSE06 was mostly nearer where PBE0 gave under 5 eV, which averaged 0.5 too wide. PBE0 was nearer above. Beyond 6.5 eV both fell short. The DFT code gives the levels and the moments, and our own scripts find the band edges among them."}, "notes": ["The DFT code calculated the crystal as relaxed in r²SCAN, with no atom moved, in r²SCANh, which has 10% exact exchange at every range, with the rest of exchange and correlation from r²SCAN."], "values": {"band_gap_by_r²SCANh_in_eV": 2.7}, "structure": {"origin_choice": 2, "cell": {"a": 3.98, "c": 8.536}, "sites": [["La", "2c", 0.25, 0.25, 0.3515], ["Cu", "2a", 0.75, 0.25, 0], ["O", "2b", 0.75, 0.25, 0.5], ["S", "2c", 0.25, 0.25, 0.8419]], "relaxed_in": "r²SCAN", "starting_structure": "a measured one from the Crystallography Open Database"}, "notes_on_the_results": {"notes": ["Band gap (r²SCANh): 2.70 eV, direct, at Γ. r²SCAN's own gap is 1.93 eV, and direct."]}, "run_times": {"this_calculation": ["r²SCANh single point (8 atoms, 64 k-points): 10 s on 16 vCPUs (Intel Xeon)."]}}